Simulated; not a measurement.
{"formula": "Hf2Zr4Ti", "space_group": "C2/m", "property": "plasma frequency and Fermi velocity", "method": {"name": "r²SCAN", "program": "The DFT code and BoltzTraP2 26.3.1", "known_error": "In our tests on 28 metals, its plasma frequencies missed the measured ones by 13% in the median and were mostly too high, most of all in the magnets Fe and FeSn, at 1.7 and 2.6 times the measured."}, "notes": ["BoltzTraP2 interpolated the bands from 7492 irreducible k-points. The sums over the Fermi surface are at 300 K, without spin–orbit coupling. The plasma frequency is Drude's, unscreened. All electrons are taken to have one mean free path λ, which isn't calculated. Correlations that make electrons heavier are left out.", "These are the figures of the magnetic order that is given, and can change much with that order.", "The remaining notes are on the crystal's structure and ground state.", "r²SCAN can give a metal moments that are too large, or that the real one lacks, and can choose the wrong order."], "values": {"plasma_frequency_eV": 3.8, "rms_fermi_velocity_1e5_m_per_s": 3.03, "resistivity_times_mean_free_path_1e-16_ohm_m2": 10.9, "lowest_plasma_frequency_eV": 3.36, "highest_plasma_frequency_eV": 4.35, "resistivity_times_mean_free_path_along_best_axis_1e-16_ohm_m2": 8.36, "resistivity_times_mean_free_path_along_worst_axis_1e-16_ohm_m2": 13.7}, "structure": {"cell": {"a": 10.513, "b": 3.19, "c": 9.325, "beta": 94.68}, "sites": [["Hf", "4i", 0.1425, 0, 0.5666], ["Zr", "4i", 0.2928, 0, 0.1399], ["Zr", "4i", 0.4289, 0, 0.7219], ["Ti", "2a", 0, 0, 0]], "relaxed_in": "r²SCAN", "starting_structure": "a calculated one from the Alexandria database"}, "ground_state": {"method": "r²SCAN", "program": "dft", "energy_above_hull_meV_per_atom": 117, "magnetic_order": "antiferromagnetic"}, "notes_on_the_results": {"notes": ["The plasma frequency is 4.35 eV along b, 3.63 at 2° from the normal to the ab plane and 3.36 at 2° from a, with a root mean square of 3.80. On their own k-mesh, these sums have 1.34 states per eV and atom at the Fermi level.", "The resistivity times λ is 8.36 × 10⁻¹⁶ Ω m² along b, 12.3 at 5° from the normal to the ab plane and 13.7 at 5° from a, with a harmonic mean of 10.9."]}, "run_times": {"this_property": ["r²SCAN single point with band energies, 27 runs (14 atoms, 320 k-points, spin-polarised): from 67 s (bands at 141 k-points) to 5.4 min (bands at 536 k-points) on 16 vCPUs, summing to 81 min.", "BoltzTraP2, band interpolation and Boltzmann transport, 4 runs (14 atoms): from 5 s (34 bands, 141 irreducible k-points) to 52 s (36 bands, 2,718 irreducible k-points) on 4 vCPUs, summing to 73 s.", "BoltzTraP2, band interpolation and Boltzmann transport (14 atoms, 36 bands, 7,492 irreducible k-points): 3.1 min on 32 vCPUs (AMD EPYC).", "Together these used 23 vCPU-hours."]}}